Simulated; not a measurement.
{"formula": "LiNiOF2", "space_group": "P2_1/c", "property": "relaxed structure and formation energy", "method": {"name": "r²SCAN+U (U = 2.4 eV on Ni)", "program": "dft", "known_error": "On oxides and halides with a U in our tests, it missed measured formation enthalpies by 0.03 eV per atom and volumes by 1% on average. Its competing phases and elements may have used any of our builds. Put on one zero, their energies agreed within 0.13 meV per atom in nine of ten, but about one magnetic run in fifty ended in another state."}, "notes": ["A learned potential took the relaxation's first steps, and DFT finished it. No distortion of lower symmetry was looked for, except any that an order of spins or orbitals brings, so the crystal may be unstable against one.", "The hull is built from a list of measured and predicted phases of these elements, in the same method. Most of those were relaxed by a learned potential and then loosely by DFT, which in a few left the potential's cell as it was.", "The energies of the metals with a U, and of O₂, F₂ and Cl₂, each have a shift that is fitted to measured formation enthalpies.", "In our tests on fluorides of Cr and Co, the method favoured the metal's higher valence by about 0.2 eV per metal atom, which bears on the energy above the hull.", "A label such as Ni1 counts that element's sites, in the structure's order.", "The formation energy is relative to bcc Li, Ni's fitted energy, O₂'s fitted energy and F₂'s fitted energy.", "Our list of phases has no other structure of this formula, so none was compared.", "The relaxed crystal is itself among the listed phases, one from the Materials Project.", "Its gap is called direct or indirect in the zone of the magnetic cell, which is twice as large as the crystal's primitive cell and folds its bands.", "In our tests on five chlorides and bromides, the gap in r²SCAN with a U was up to 1.5 eV too narrow. We have tested no fluoride, whose gap may be several eV too narrow.", "r²SCAN+U can choose the wrong magnetic order, or give one to a crystal that really has none."], "structure": {"cell": {"a": 4.924, "b": 4.886, "c": 9.222, "beta": 120.21}, "sites": [["Li", "4e", 0.2244, 0.0357, 0.7582], ["Ni", "2a", 0, 0, 0], ["Ni", "2d", 0.5, 0, 0.5], ["O", "4e", 0.4381, 0.1022, 0.0375], ["F", "4e", 0.1429, 0.0835, 0.2462], ["F", "4e", 0.2292, 0.6414, 0.0856]], "relaxed_in": "r²SCAN+U (U = 2.4 eV on Ni)", "before_relaxation": {"source": "a calculated one from the Alexandria database", "space_group": "P2_1/c", "cell": {"a": 4.996, "b": 4.941, "c": 9.363, "beta": 120.16}, "sites": [["Li", "4e", 0.2242, 0.0345, 0.7577], ["Ni", "2a", 0, 0, 0], ["Ni", "2d", 0.5, 0, 0.5], ["O", "4e", 0.438, 0.102, 0.0372], ["F", "4e", 0.145, 0.082, 0.2454], ["F", "4e", 0.2286, 0.6415, 0.0834]]}}, "values": {"formation_energy_eV_per_atom": -2.094, "energy_above_hull_meV_per_atom": 121, "band_gap_eV": 3.39, "gap_is_direct": false, "least_direct_gap_eV": 3.42, "density_g_per_cm3": 4.14, "volume_Å3_per_atom": 9.59, "magnetic_order": "antiferromagnetic", "kind_of_order_is_decided_in_this_method": true, "net_moment_μB_per_formula_unit": 0.0, "dimensions_of_bonding": 3, "is_polar": false, "nearest_neighbours_Å": {"O–O": 1.51, "Li–F": 1.82, "Ni–F": 1.98}, "neighbours": {"Li": "3 F (1 at 1.82, 1 at 1.88 and 1 at 1.89 Å) and 2 O at 1.90 and 2.26 Å", "Ni1": "4 F (2 at 2.02 and 2 at 2.05 Å) and 2 O at 2.07 Å [NiF₄O₂ octahedron, angles 79 to 101°]", "Ni2": "4 F (2 at 1.98 and 2 at 2.14 Å) and 2 O at 2.02 Å [NiF₄O₂ octahedron, angles 81 to 99°]", "O": "1 O at 1.51 Å, 2 Li at 1.90 and 2.26 Å and 2 Ni at 2.02 and 2.07 Å", "F1": "2 Li at 1.88 and 1.89 Å and 2 Ni at 2.05 and 2.14 Å", "F2": "1 Li at 1.82 Å and 2 Ni at 1.98 and 2.02 Å"}, "shortest_distances_of_other_pairs_Å": {"Li–Ni": 2.95, "Li–Li": 3.25, "Ni–Ni": 3.47}, "lowest_mixture_of_other_formulas": [{"formula": "LiF", "space_group": "Fm-3m", "share_of_atoms": 0.4, "formation_energy_eV_per_atom": -3.182, "structure_is_from": "the Materials Project"}, {"formula": "NiF2", "space_group": "P4_2/mnm", "share_of_atoms": 0.3, "formation_energy_eV_per_atom": -2.309, "structure_is_from": "the Materials Project"}, {"formula": "Ni7O8", "space_group": "Fm-3m", "share_of_atoms": 0.214, "formation_energy_eV_per_atom": -1.166, "structure_is_from": "our own calculations"}, {"formula": "O2", "share_of_atoms": 0.086}], "energy_above_that_mixture_meV_per_atom": 121}, "notes_on_the_results": {"notes": ["Through its 2 O and 3 F, Li shares edges with 1 Li and 2 Ni, and corners with 2 Li (Li–F–Li 119°) and 6 Ni. Through its 2 O and 4 F, each Ni shares edges with 2 Li, and corners with 6 Li and 6 Ni (Ni–O/F–Ni 116 to 144°).", "Occupations of the d shells' natural orbitals, out of 1 for each spin, with U = 2.4 eV on Ni: Ni1, majority 1.00 × 4, 0.99 and minority 1.00 × 2, 0.99, 0.15, 0.10; Ni2, majority 1.00 × 3, 0.99 × 2 and minority 1.00 × 2, 0.99, 0.16, 0.09."]}, "run_times": {"relaxation_and_ground_state": ["The learned potential PET-OMat, first guess at the structure, which DFT may not use (20 atoms): 11 s on 4 vCPUs (AMD EPYC).", "r²SCAN+U single point, 11 runs (20 atoms): from 9 s (36 k-points, light settings) to 36 s (60 k-points, spin-polarised) on 4 vCPUs (Intel Xeon), summing to 3.1 min.", "r²SCAN+U single point, 17 runs (spin-polarised): from 8 s (40 atoms, 16 k-points, light settings) to 57 s (40 atoms, 96 k-points) on 16 vCPUs, summing to 5.0 min.", "r²SCAN+U relaxation (20 atoms, 60 k-points, spin-polarised, 6 steps): 14 s on 16 vCPUs (Intel Xeon).", "r²SCAN+U single point with band energies, 2 runs (40 atoms, 96 k-points, spin-polarised): 50 s (bands at 105 k-points) and 71 s (bands at 30 k-points) on 16 vCPUs.", "Together these used 2.1 vCPU-hours."]}}